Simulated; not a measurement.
{"formula": "La4CoO8", "space_group": "Cmmm", "property": "magnetocrystalline anisotropy and orbital moments", "method": {"name": "r²SCAN with spin–orbit coupling, by second variation with a local stand-in for r²SCAN's exchange–correlation kernel in the spins' response", "program": "dft", "known_error": "Our tests hardly cover such a crystal, and so don't give its error."}, "notes": ["These values belong to the calculated collinear order, which may well not be the real one, and another order would have others.", "Orbital moments are means over a site's atoms, within atomic spheres, in second variation, and positive where parallel to the atom's spin.", "The finest k-mesh has 720 points, with 106 empty bands and a smearing of 0.05 eV.", "The anisotropy is for 0 K, and includes the dipolar energy. We haven't tested the orbital moments against measurements.", "An element's sites are numbered as they come in the structure.", "The remaining notes are on the crystal's structure and ground state.", "In our tests on oxides, the gap in r²SCAN with a U missed measured ones by 0.5 eV on average, and was about as often too wide as too narrow.", "r²SCAN+U can choose the wrong magnetic order, or give one to a crystal that really has none."], "caution": "Some of these results are doubtful; see the notes after them.", "values": {"anisotropy_constant_MJ_per_m3": 0.18, "anisotropy_energy_meV_per_magnetic_atom": 0.2, "easy_axis": "b", "hard_axis": "c", "direction_is_clear_of_the_known_error": null, "spin_magnetisation_T": 0.06, "orbital_moments_μB": {"spins along b": {"Co": -0.003, "O3": 0.003}, "spins along a": {"Co": 0.029, "O3": 0.001}}}, "structure": {"cell": {"a": 5.286, "b": 12.746, "c": 5.322}, "sites": [["La", "4i", 0, 0.3662, 0], ["La", "4j", 0, 0.1344, 0.5], ["Co", "2a", 0, 0, 0], ["O", "4i", 0, 0.1601, 0], ["O", "4j", 0, 0.3123, 0.5], ["O", "8o", 0.247, 0, 0.2375]], "relaxed_in": "r²SCAN+U (U = 2.3 eV on Co)", "starting_structure": "a calculated one from the Materials Project"}, "ground_state": {"method": "r²SCAN+U", "program": "dft", "energy_above_hull_meV_per_atom": 66, "magnetic_order": "ferromagnetic", "kind_of_order_is_decided_in_this_method": false}, "notes_on_the_results": {"notes": ["These values may be far off, even in sign, since it is an insulator whose Co has 3 of one spin's d orbitals, and 2 of the other's, over 80% full.", "Spin–orbit coupling is added to the collinear state by second variation. In r²SCAN the spin moments within atomic spheres are Co 0.80, O1 −0.03, O3 0.04 μB. This calculation leaves out the U, so its moments and gap differ from the ground state's. Without spin–orbit coupling, and on a rough k-mesh, the gap is about 0.7 eV.", "The easiest direction comes out as b. Spins along a cost 0.197 meV per magnetic atom more, and along c, the hardest, 0.245. The barrier between the first two is K = 0.176 MJ/m³. In our tests on insulators semilocal functionals have missed by as much as this K, so which direction is easiest is in some doubt.", "In meV per magnetic atom, the energy along a less that along b is made of +0.201 from spin–orbit coupling in second variation and −0.004 from the dipolar fields of every atom's moment, an anion's too (without a sample's shape). Half the change in each element's spin–orbit energy is La −0.027, Co +0.225, O −0.006. That splits what two elements cause together equally between them, and would add up to the first part if second order were exact.", "The anisotropy field 2|K|/M would be 6.8 T and the hardness 7.23, but no field, magnetic hardness or energy product is given as a value where μ₀M is under 0.2 T.", "The DFT code's own check of how the spins respond is poor here, so second variation may be far off a self-consistent result.", "The remaining notes are on the crystal's structure and ground state.", "The magnetic order is undecided, since the lowest states are too close to rank with confidence."]}, "run_times": {"this_property": ["r²SCAN single point with force-theorem magnetic anisotropy, 2 runs (13 atoms, spin-polarised): 36 s (75 k-points) and 44 s (90 k-points) on 4 vCPUs (AMD EPYC).", "r²SCAN single point with force-theorem magnetic anisotropy (13 atoms, 90 k-points, 720-point k-mesh for the non-self-consistent bands, spin-polarised): 65 s on 16 vCPUs (AMD EPYC).", "pymatgen, Ewald sums of magnetic dipoles: 1 s on 4 vCPUs (AMD EPYC).", "Together these used 23 vCPU-minutes."]}}